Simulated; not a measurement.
{"formula": "C14H11NO3S", "space_group": "P-1", "property": "relaxed structure and formation energy", "method": {"name": "r²SCAN+rVV10", "program": "dft", "known_error": "On molecular and organic crystals with hydrogen in our tests, none with a Hubbard U, it put 14 formation energies 0.1 eV per atom below their measured enthalpies, and made volumes 5% too small, on average. Its competing phases and elements may have used any of our builds. Put on one zero, their energies agreed within 0.13 meV per atom in nine of ten, but about one magnetic run in fifty ended in another state."}, "notes": ["The hull is built from a list of measured and predicted phases of these elements, in the same method. Most of those were relaxed by a learned potential and then loosely by DFT, which in a few left the potential's cell as it was.", "The formation energy leaves out zero-point energy, which matters with so much hydrogen, and in our tests those of compounds rich in N–H bonds lay 0.06 to 0.19 eV per atom below their measured enthalpies.", "The cohesive energy is relative to free atoms, and not to free molecules.", "An organic compound can lie far above the hull and still keep, since its bonds change only over high barriers.", "The groups are judged by their atoms' distances, and leave out bonds to metals.", "A label such as C1 counts that element's sites, in the structure's order.", "The formation energy is relative to graphite, H₂ molecules, O₂ molecules, N₂ molecules and orthorhombic S₈.", "Our list of phases has no other structure of this formula, so none was compared.", "In a crystal of molecules, the gap in r²SCAN+rVV10 was typically 35 to 45% narrower than by G₀W₀ in our tests."], "values": {"formation_energy_eV_per_atom": -0.184, "energy_above_hull_meV_per_atom": 218, "cohesive_energy_eV_per_atom": 5.19, "band_gap_eV": 2.6, "gap_is_direct": false, "least_direct_gap_eV": 2.65, "density_g_per_cm3": 1.55, "volume_Å3_per_atom": 9.76, "magnetic_order": "none", "covalent_groups_of_non_metals_per_formula_unit": {"C14H11NO3S": 1}, "dimensions_of_bonding": 0, "is_polar": false, "nearest_neighbours_Å": {"H–O": 0.98, "H–N": 1.02, "C–H": 1.08, "C–O": 1.23, "C–C": 1.37, "C–S": 1.7}, "neighbours": {"C1": "2 C at 1.38 and 1.40 Å and 1 N at 1.40 Å", "C2, C3, C5, C7, C10 and C12": "1 H at 1.08 to 1.09 Å and 2 C at 1.37 to 1.41 Å (C–C–C 112 to 122°)", "C4": "3 C (1 at 1.38, 1 at 1.40 and 1 at 1.51 Å)", "C6": "1 O at 1.23 Å, 1 N at 1.34 Å (O–C–N 126°) and 1 C at 1.54 Å", "C8": "1 O at 1.23 Å and 2 C at 1.45 and 1.51 Å", "C9": "1 O at 1.43 Å and 3 C (1 at 1.51, 1 at 1.52 and 1 at 1.54 Å)", "C11": "2 C at 1.38 and 1.45 Å (129° apart) and 1 S at 1.73 Å", "C13": "2 H at 1.09 and 1.10 Å (106° apart) and 2 C at 1.51 and 1.52 Å (C–C–C 115°)", "C14": "1 H at 1.08 Å, 1 C at 1.37 Å and 1 S at 1.70 Å (C–C–S 113°)", "H1, H3, H4, H5, H6, H7, H8, H9 and H11": "1 C at 1.08 to 1.10 Å", "H2": "1 N at 1.02 Å, facing 1 O at 1.83 Å (N–H···O 166°)", "H10": "1 O at 0.98 Å, facing 1 O at 1.78 Å (O–H···O 163°)", "O1 and O2": "1 C at 1.23 Å", "O3": "1 H at 0.98 Å and 1 C at 1.43 Å", "N": "1 H at 1.02 Å and 2 C at 1.34 and 1.40 Å (C–N–C 111°)", "S": "2 C at 1.70 and 1.73 Å (91° apart)"}, "lowest_mixture_of_other_formulas": [{"formula": "C", "share_of_atoms": 0.458}, {"formula": "H2O", "space_group": "R-3", "share_of_atoms": 0.3, "formation_energy_eV_per_atom": -1.067, "structure_is_from": "the Materials Project"}, {"formula": "(NH4)2S", "space_group": "Fm-3m", "share_of_atoms": 0.138, "formation_energy_eV_per_atom": -0.377, "structure_is_from": "OQMD"}, {"formula": "(NH4)2S5", "space_group": "P2_1/c", "share_of_atoms": 0.062, "formation_energy_eV_per_atom": -0.3, "structure_is_from": "the Materials Project"}, {"formula": "CH4", "space_group": "I-43m", "share_of_atoms": 0.042, "formation_energy_eV_per_atom": -0.258, "structure_is_from": "the Materials Project"}], "energy_above_that_mixture_meV_per_atom": 218}, "structure": {"cell": {"a": 6.591, "b": 7.912, "c": 11.845, "alpha": 78.74, "beta": 75.22, "gamma": 85.71}, "sites": [["C", "2i", 0.0183, 0.1664, 0.3716], ["C", "2i", 0.0226, 0.1121, 0.7279], ["C", "2i", 0.1571, 0.9054, 0.3096], ["C", "2i", 0.1663, 0.8513, 0.6619], ["C", "2i", 0.1811, 0.0453, 0.3606], ["C", "2i", 0.1822, 0.6011, 0.5794], ["C", "2i", 0.188, 0.9906, 0.7116], ["C", "2i", 0.2942, 0.491, 0.813], ["C", "2i", 0.3204, 0.7114, 0.6222], ["C", "2i", 0.3486, 0.7515, 0.0093], ["C", "2i", 0.3984, 0.3816, 0.8957], ["C", "2i", 0.3913, 0.6281, 0.1037], ["C", "2i", 0.4334, 0.6069, 0.7107], ["C", "2i", 0.4734, 0.1664, 0.0604], ["H", "2i", 0.0367, 0.2225, 0.7668], ["H", "2i", 0.1066, 0.3547, 0.4611], ["H", "2i", 0.194, 0.7794, 0.9933], ["H", "2i", 0.2816, 0.8073, 0.3003], ["H", "2i", 0.272, 0.5485, 0.1677], ["H", "2i", 0.3167, 0.0543, 0.395], ["H", "2i", 0.3323, 1.0085, 0.7355], ["H", "2i", 0.4597, 0.064, 0.1366], ["H", "2i", 0.4454, 0.4743, 0.3368], ["H", "2i", 0.4422, 0.3059, 0.5137], ["H", "2i", 0.4836, 0.3068, 0.2555], ["O", "2i", 0.1045, 0.4868, 0.8228], ["O", "2i", 0.2414, 0.4669, 0.5407], ["O", "2i", 0.4705, 0.7878, 0.518], ["N", "2i", 0.0035, 0.3163, 0.42], ["S", "2i", 0.2541, 0.2391, 0.0133]], "relaxed_in": "r²SCAN+rVV10", "before_relaxation": {"source": "a measured one from the Crystallography Open Database", "space_group": "P-1", "cell": {"a": 6.596, "b": 7.958, "c": 12.045, "alpha": 78.51, "beta": 76.55, "gamma": 84.56}, "sites": [["C", "2i", 0.0186, 0.166, 0.3735], ["C", "2i", 0.0206, 0.1041, 0.7273], ["C", "2i", 0.1574, 0.9102, 0.3097], ["C", "2i", 0.1647, 0.8473, 0.6607], ["C", "2i", 0.182, 0.0461, 0.3616], ["C", "2i", 0.1828, 0.6028, 0.577], ["C", "2i", 0.1865, 0.9829, 0.7111], ["C", "2i", 0.2915, 0.4887, 0.8098], ["C", "2i", 0.319, 0.7072, 0.6224], ["C", "2i", 0.3607, 0.7549, 0.0035], ["C", "2i", 0.3935, 0.3798, 0.8948], ["C", "2i", 0.3989, 0.6329, 0.0999], ["C", "2i", 0.4296, 0.5993, 0.7111], ["C", "2i", 0.463, 0.1705, 0.0608], ["H", "2i", 0.0309, 0.197, 0.7642], ["H", "2i", 0.1019, 0.3477, 0.4499], ["H", "2i", 0.227, 0.7815, 0.9859], ["H", "2i", 0.2674, 0.8247, 0.2995], ["H", "2i", 0.2941, 0.5674, 0.1545], ["H", "2i", 0.3054, 0.0553, 0.3874], ["H", "2i", 0.312, 0.9939, 0.7343], ["H", "2i", 0.46, 0.0849, 0.1285], ["H", "2i", 0.4609, 0.4756, 0.329], ["H", "2i", 0.464, 0.2931, 0.5071], ["H", "2i", 0.4999, 0.3233, 0.2567], ["O", "2i", 0.1048, 0.4871, 0.816], ["O", "2i", 0.2424, 0.4702, 0.5386], ["O", "2i", 0.4685, 0.7831, 0.5244], ["N", "2i", 0.0025, 0.3142, 0.4228], ["S", "2i", 0.2483, 0.2453, 0.0082]]}}, "measured": ["Measured at 120 K: a = 6.596 Å, b = 7.958 Å, c = 12.045 Å, α = 78.51°, β = 76.55° and γ = 84.56° (Becerra et al., Acta Crystallographica C, 2010; COD 2017535). The relaxed volume is 2.7% smaller. In the measured cell, the relaxed fractional coordinates put every atom but H within 0.10 Å of its measured place, and every H within 0.23 Å. A measured place of H is often rough, above all where it was found with X-rays, which hardly see H and put it too near the atom that it is bonded to."], "notes_on_the_results": {"notes": ["DFT reaches this structure both by itself and after a learned potential has taken the relaxation's first steps. No distortion of lower symmetry was looked for, except any that an order of spins or orbitals brings, so the crystal may be unstable against one.", "The strongest bonds, judged by their lengths, form separate C₁₄H₁₁O₃NS groups, and the shortest contact between those is H–O at 1.78 Å. Between atoms other than H it is O–O at 2.73 Å.", "No moments survive from a start with parallel spins.", "The band gap is indirect, from the zone-boundary point k = (0, 0.5, 0) to a point near k = (0.16, 0.21, 0.19). The least direct gap lies at a point near k = (0.17, 0.39, 0.21). Here k is in the reciprocal axes of the conventional cell."]}, "run_times": {"relaxation_and_ground_state": ["The learned potential PET-MAD, first guess at the structure, which DFT may not use (60 atoms): 36 s on 4 vCPUs (Intel Xeon).", "r²SCAN+rVV10 single point, 2 runs (60 atoms, spin-polarised): 15 s (20 k-points) and 17 s (18 k-points) on 16 vCPUs.", "r²SCAN+rVV10 relaxation, 3 runs (60 atoms): from 23 s (72 k-points, 2 steps) to 42 s (18 k-points, 15 steps) on 16 vCPUs (AMD EPYC), summing to 91 s.", "r²SCAN+rVV10 single point with band energies, 3 runs (60 atoms, 18 k-points): from 10 s (bands at 30 k-points) to 37 s (bands at 52 k-points) on 16 vCPUs, summing to 81 s.", "Together these used 57 vCPU-minutes."]}}